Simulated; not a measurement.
{"formula": "BaWF6", "space_group": "C2/m", "property": "phonon spectrum", "method": {"name": "harmonic phonons by finite displacements in r²SCAN+U", "program": "Our DFT code for the forces and phonopy 4.13 for the interpolation, with our own scripts for the force constants and sums", "known_error": "In our tests of r²SCAN, 11 of 136 crystals with a measured structure had an imaginary mode, and in 7 crystals whose lowest mode was at 20i to 73i cm⁻¹, VASP's lay within 9 cm⁻¹ of it."}, "notes": ["The force constants are from frozen waves at 6 distinct wavevectors, on a superlattice that is at least 9 Å across.", "The LO–TO splitting is from Born charges and ε∞ found by perturbation theory in our DFT code with PBEsol+U, on the crystal as relaxed in PBEsol+U, with a U of 6.2 eV on W, so the longitudinal modes and the highest frequency are less sure than the rest.", "The zone's boundary is listed only where a wave doubles the cell.", "The dispersion's lines are in the reciprocal axes of the conventional cell, and run from Γ up to the wave that doubles the primitive cell. A point with * is interpolated, which is least sure for the lowest branches, and can make a real mode imaginary. At ζ = 0 the longitudinal modes have their shift for that direction. On a superlattice under 10 Å across, a low mode with * can be off by half or more, as one was in our test of HfVGe.", "A negative frequency is an imaginary one.", "Wavevectors q are in the reciprocal axes of the conventional cell.", "The values leave out spin–orbit coupling.", "The remaining notes are on the crystal's structure and ground state.", "The gap in r²SCAN+U may be too narrow, but a U on Mo or W can also open a gap in a crystal that is really a metal.", "The magnetic orders were compared without spin–orbit coupling, which is strong on W, and can change which is lowest.", "r²SCAN+U can choose the wrong magnetic order, or give one to a crystal that really has none.", "With a U, an order of the d orbitals can distort a crystal far more than it really does."], "caution": "Some of these results are doubtful; see the notes after them.", "structure": {"cell": {"a": 6.744, "b": 7.621, "c": 4.789, "beta": 101.02}, "sites": [["Ba", "2a", 0, 0, 0], ["W", "2d", 0, 0.5, 0.5], ["F", "4i", 0.2111, 0, 0.5643], ["F", "8j", 0.1077, 0.3231, 0.7836]], "relaxed_in": "r²SCAN+U (U = 3 eV on W)", "starting_structure": "a calculated one, made by putting other elements into a structure from the Materials Project or the Crystallography Open Database and relaxing it with the learned potential PET-OMat"}, "values": {"has_imaginary_modes": true, "most_imaginary_frequency_cm-1": -53, "most_imaginary_at": "Γ", "highest_frequency_cm-1": 628, "optical_frequencies_at_gamma_cm-1": [-53, 90, 96, 102, 112, 147, 154, 181, 187, 189, 211, 216, 248, 266, 273, 452, 508, 511, 511, 545, 628], "frequencies_at_zone_boundary_cm-1": {"q = (1, 0, 0)": [41, 60, 61, 61, 83, 102, 107, 108, 134, 138, 165, 180, 195, 197, 231, 273, 278, 282, 449, 521, 526, 545, 562, 620], "q = (1/2, 1/2, 1/2)": [45, 60, 67, 80, 80, 102, 110, 115, 133, 147, 176, 180, 190, 217, 225, 254, 272, 291, 480, 487, 518, 554, 554, 622], "q = (0, 0, 1/2)": [51, 54, 78, 82, 84, 94, 97, 108, 135, 164, 179, 187, 188, 213, 237, 238, 264, 297, 459, 499, 527, 531, 603, 618], "q = (1, 0, 1/2)": [54, 63, 76, 80, 87, 98, 102, 109, 111, 162, 165, 172, 184, 197, 247, 258, 264, 311, 456, 505, 513, 532, 556, 624], "q = (1/2, 1/2, 0)": [58, 58, 74, 74, 82, 87, 93, 112, 135, 162, 179, 181, 197, 208, 213, 262, 268, 287, 489, 493, 514, 534, 594, 622]}, "dispersion_cm-1": {"(ζ, 0, 0)": {"ζ = 0": [-53, 0, 0, 0, 90, 96, 112, 147, 147, 154, 182, 187, 190, 211, 216, 248, 266, 286, 488, 508, 511, 545, 564, 628], "ζ = 1/4*": [-36, 22, 26, 48, 88, 94, 108, 137, 142, 148, 188, 189, 192, 212, 212, 253, 266, 288, 493, 503, 512, 550, 564, 628], "ζ = 1/2*": [38, 52, 52, 73, 81, 94, 103, 112, 137, 139, 187, 191, 199, 200, 216, 263, 267, 289, 485, 504, 515, 557, 562, 626], "ζ = 3/4*": [50, 62, 64, 76, 80, 89, 104, 106, 133, 137, 178, 183, 194, 199, 226, 270, 274, 285, 461, 517, 519, 553, 561, 622], "ζ = 1": [41, 60, 61, 61, 83, 102, 107, 108, 134, 138, 165, 180, 195, 197, 231, 273, 278, 282, 449, 521, 526, 545, 562, 620]}, "(0, ζ, 0)": {"ζ = 0": [-53, 0, 0, 0, 96, 102, 112, 117, 147, 181, 187, 189, 192, 211, 217, 253, 266, 273, 452, 508, 511, 545, 596, 628], "ζ = 1/4*": [-28, 19, 28, 40, 91, 100, 110, 112, 145, 170, 184, 190, 199, 203, 218, 255, 270, 275, 452, 508, 512, 545, 595, 626], "ζ = 1/2*": [30, 45, 62, 73, 83, 95, 96, 110, 141, 155, 172, 187, 197, 203, 224, 260, 277, 279, 450, 510, 515, 545, 588, 622], "ζ = 3/4*": [39, 53, 66, 72, 86, 99, 100, 109, 139, 146, 154, 186, 196, 200, 229, 267, 281, 281, 449, 518, 519, 545, 573, 620], "ζ = 1": [41, 60, 61, 61, 83, 102, 107, 108, 134, 138, 165, 180, 195, 197, 231, 273, 278, 282, 449, 521, 526, 545, 562, 620]}, "(0, 0, ζ)": {"ζ = 0": [-53, 0, 0, 0, 90, 100, 112, 126, 147, 154, 183, 187, 211, 216, 221, 248, 266, 283, 456, 508, 511, 545, 589, 628], "ζ = 1/8*": [-39, 17, 22, 33, 87, 99, 109, 126, 143, 157, 183, 186, 204, 216, 227, 247, 265, 285, 456, 507, 513, 544, 590, 627], "ζ = 1/4*": [31, 39, 43, 63, 80, 96, 105, 121, 137, 162, 181, 187, 196, 215, 233, 243, 264, 291, 457, 504, 516, 541, 594, 624], "ζ = 3/8*": [44, 56, 63, 82, 84, 90, 105, 107, 135, 164, 179, 187, 189, 214, 237, 239, 264, 295, 458, 500, 522, 536, 600, 620], "ζ = 1/2": [51, 54, 78, 82, 84, 94, 97, 108, 135, 164, 179, 187, 188, 213, 237, 238, 264, 297, 459, 499, 527, 531, 603, 618]}}, "density_of_states": {"bin_width_cm-1": 40, "percent_of_modes": [2, 14, 18, 7, 14, 9, 9, 4, 0, 0, 0, 3, 7, 7, 4, 4], "percent_imaginary": 0.2}, "mean_frequency_cm-1": null, "zero_point_energy_meV_per_atom": null, "vibrational_entropy_J_per_K_mol_atoms": null, "isochoric_heat_capacity_J_per_K_mol_atoms": null}, "ground_state": {"method": "r²SCAN+U", "program": "our DFT code", "energy_above_hull_meV_per_atom": 0, "magnetic_order": "ferromagnetic", "kind_of_order_is_decided_in_this_method": false}, "notes_on_the_results": {"notes": ["There are imaginary modes at 1 of the 6 wavevectors that were calculated. The lowest calculated mode is 53i cm⁻¹ at Γ. It has 100% of its kinetic energy on F. F moves furthest. So the crystal would distort at 0 K, unless zero-point motion prevents it. Heat can make such a structure stable, which harmonic phonons can't show.", "The optical frequencies at Γ are without the shift of the longitudinal modes, which takes none above the highest.", "The sums over the modes don't count as values, since they need every mode to be real. With every imaginary mode, which is 0.2% of all, taken as a real one of the same size, the sums over the zone give a mean frequency of 248 cm⁻¹, a zero-point energy of 46.1 meV per atom, and at 298 K an entropy of 29.7 and a heat capacity of 21.4 J/(K·mol of atoms). The lowest gap in the spectrum runs from 311 to 449 cm⁻¹.", "The forces are those of its calculated ferromagnetic order at 0 K.", "Its d or f orbitals are ordered, and how its modes split depends on which of their states the search found.", "The remaining notes are on the crystal's structure and ground state.", "The crystal's relaxation began in space group R-3m with 8 atoms in the primitive cell, and didn't keep that symmetry.", "Learned potentials relaxed some other structures of this formula and put them higher, and DFT didn't calculate them, so one may still be lower.", "The lowest calculated mixture of competing phases rests on the fitted energy of W, with which that metal's compounds are usually off by 0.1 eV for each of its atoms, and seldom by over 0.3. Alloys and other metal-rich compounds of W are left out in r²SCAN+U, and one of them might lower the mixture.", "The magnetic order is undecided, since the lowest states are too close to rank with confidence.", "The gap depends on the order: in r²SCAN+U and on the same k-points, another state, with opposed spins and no net moment, has a gap that is 0.05 eV wider."]}, "run_times": {"this_property": ["Our DFT code, r²SCAN+U single point (8 atoms, 192 k-points, spin-polarised): 30 s on 4 vCPUs (AMD EPYC).", "Our DFT code, r²SCAN+U single point, 68 runs (spin-polarised): from 14 s (8 atoms, 192 k-points) to 38 s (16 atoms, 96 k-points) on 16 vCPUs (AMD EPYC), summing to 30 min.", "Our DFT code, PBEsol+U single point, 4 runs (8 atoms, spin-polarised): from 7 s to 12 s (both of those: 75 k-points) on 4 vCPUs (AMD EPYC), summing to 34 s.", "Our DFT code, PBEsol+U search for the lowest filling of the orbitals, 2 runs (8 atoms, 3×3×3 k-mesh, spin-polarised, light settings): 5 to 15 s each on 4 vCPUs (AMD EPYC).", "Our DFT code, PBEsol+U relaxation (8 atoms, 75 k-points, spin-polarised, 9 steps): 29 s on 4 vCPUs (AMD EPYC).", "Our DFT code, PBEsol+U relaxation (8 atoms, 360 k-points, spin-polarised, 2 steps): 12 s on 16 vCPUs (AMD EPYC).", "Our DFT code, PBEsol+U single point with band energies, 2 runs (8 atoms, 360 k-points, spin-polarised): 9 s (bands at 74 k-points) and 12 s (bands at 147 k-points) on 16 vCPUs (AMD EPYC).", "Our DFT code, PBEsol+U single point with band energies (8 atoms, 360 k-points, bands at 15 k-points, spin-polarised): 20 s on 4 vCPUs (AMD EPYC).", "Our DFT code, PBEsol+U DFPT permittivity and Born charges with their ground state (8 atoms, 75 k-points, further k-points of its own for the field's response, spin-polarised): 24 s on 16 vCPUs (AMD EPYC).", "phonopy, phonon spectrum and thermal properties from given force constants (8 atoms): 3 s on 4 vCPUs (Intel Xeon).", "phonopy, phonon density of states from given force constants (8 atoms): 2 s on 4 vCPUs (Intel Xeon).", "phonopy, phonon dispersion from given force constants (8 atoms): 1 s on 4 vCPUs (Intel Xeon).", "Together these used 8.5 vCPU-hours."]}}